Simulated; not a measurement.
{"formula": "KCuZrS3", "space_group": "Cmcm", "property": "point defect", "of": {"defect": "interstitial H"}, "method": {"name": "r²SCAN supercell at one k-point, searched from several starting structures in PBEsol, corrected for its size, and set against HSE06's band edges", "program": "VASP 6.6.1, with our DFT code for the band edges and the permittivity, and pydefect 0.10.1 for the correction"}, "notes": ["Charges from +1 to −1 were calculated, in a supercell of 60 atoms whose images lie 9.8 Å apart. There, at one mean-value k-point, away from Γ, VASP relaxed 13 defect structures with PBEsol, and then, with r²SCAN, the best at each charge that the defect held. A relaxation stops, often at its first step in the second functional, once it is predicted to gain under 4 meV more in the first or 8 meV in the second, and that gain is counted. One that runs out of steps may have up to 50 meV left. The size correction (after Kumagai and Oba) uses a static permittivity of 7 to 56 by axis.", "H₂ is taken as no richer than at 1000 K and 1 bar, and all else is at 0 K. Steam and hydrogen's other gaseous compounds are counted only as solids at 0 K, so in a crystal that hydrogen reduces easily the true formation energy is higher.", "Only its likeliest places were calculated, so a lower one may have been missed. Only the nearest neighbours are listed, so longer bonds may be left out.", "The remaining notes are on the crystal's structure and ground state.", "r²SCAN puts Cu's and Ag's filled d levels too high, so such a compound's gap is typically 0.6 to 1.1 eV too narrow, and can close."], "caution": "Some of these results are doubtful; see the notes after them.", "structure": {"cell": {"a": 3.753, "b": 14.108, "c": 9.807}, "sites": [["K", "4c", 0, 0.2557, 0.25], ["Cu", "4c", 0, 0.5342, 0.25], ["Zr", "4a", 0, 0, 0], ["S", "4c", 0, 0.9368, 0.25], ["S", "8f", 0, 0.379, 0.5544]], "relaxed_in": "r²SCAN", "starting_structure": "a calculated one from the Materials Project"}, "values": {"host_band_gap_eV": 1.49, "stable_charges": null, "transition_levels": [{"charges": "+1/0", "above_valence_band_eV": null, "below_conduction_band_eV": null}, {"charges": "0/-1", "above_valence_band_eV": null, "below_conduction_band_eV": null}], "formation_energy_with_fermi_level_at_valence_band_top_eV": {"+1": 0.73, "0": null, "-1": 3.16}, "formation_energy_with_fermi_level_in_mid_gap_eV": null, "growth_for_these_energies": {"favours_the_defect": "most", "chemical_potentials_from_elements_at_0_K_eV": {"H": -0.71}, "in_equilibrium_with": ["H₂ gas at 1000 K and 1 bar"]}, "unpaired_electrons": {"+1": 0, "0": 1, "-1": 0}}, "ground_state": {"method": "r²SCAN", "program": "our DFT code", "energy_above_hull_meV_per_atom": 0, "magnetic_order": "none"}, "notes_on_the_results": {"notes": ["Aligned by the mean electrostatic potential, HSE06's valence-band top lies 0.52 eV below r²SCAN's, and its conduction-band bottom 0.11 eV above r²SCAN's, whose gap is 0.86 eV with the supercell's settings. Unless it is said below, a deep level stays put while those edges move, so its depth changes by that edge's shift.", "At a charge of +1, it has 1 S at 1.37 Å. At a charge of −1, it has 1 Zr at 1.83 Å. At a charge of 0 the defect has the localised electron. 28% of its orbital is on one Zr, with 53% in all on four more Zr, up to 7.3 Å away. The first Zr's 6 bonds to S, of 2.58 to 2.61 Å, lengthen by 0.02 Å.", "The following capture's numbers are only for information, and aren't settled, since the energy of one of its two charges isn't. At a charge of 0 the defect can capture a hole from the valence-band top, which frees 1.17 eV. The atoms then move, by 1.4 amu^½ Å in mass-weighted distance, and give 0.24 eV to phonons, so the emission peaks at 0.93 eV. Of that relaxation, 0.16 eV is the correction for the cell's size, mostly for the ions' polarisation beyond it. The motion and its forces are only those within the cell. They relax too little within the cell for the phonons' energy to be told from noise, but by a classical estimate the band is 0.26 eV wide at half its height at 300 K. As it came, that energy is 31 meV, for a Huang–Rhys factor of 7.7, which is only for information. The two states' parabolas cross 0.92 eV up, which is the classical barrier to capture without light. Any error in HSE06's gap passes into these energies.", "At a charge of 0 the electron is loosely trapped. In our tests such ones came out up to 1.1 eV deeper than in HSE06, so that charge's energy and levels aren't settled. That charge may be the lowest in mid-gap, so the energy there isn't settled.", "These numbers aren't settled, and are only for information. The charges that came out stable are +1, 0 and −1. With the Fermi level at the valence-band top, the formation energy came out at 1.90 eV at a charge of 0. A localised carrier's energy is from an orbital of the distorted cell without it, and moves with its band edge from r²SCAN to HSE06. Counted from the valence-band top, the runs put the level (+1/0) at 1.17 eV and the level (0/−1) at 1.26 eV. In mid-gap the formation energy came out at 1.48 eV."], "on_the_method": {"known_error": "This sort of defect wasn't checked systematically, but donors' levels deeper than 0.1 eV were 0.4 eV from measured ones on average, and anion vacancies' 0.6 eV; formation energies were 0.5 eV off for Schottky and Frenkel pairs, nearly all in halides, and a like calculation of neutral oxygen vacancies was 0.8 eV off."}}, "run_times": {"this_property": ["Our DFT code, r²SCAN single point (12 atoms, 48 k-points): 14 s on 4 vCPUs (Intel Xeon Platinum 8375C).", "Our DFT code, HSE06 single point with band energies (12 atoms, 81 k-points, bands at 2 k-points): 2.0 min on 16 vCPUs (Intel Xeon).", "Our DFT code, r²SCAN single point with band energies (12 atoms, 80 k-points, bands at 4 k-points): 18 s on 4 vCPUs (Intel Xeon).", "Our DFT code, r²SCAN DFPT Γ-point phonons, permittivity and Born charges with their ground state (12 atoms, 120 k-points, 675-point k-mesh for the density and further k-points of its own for the field's response): 2.8 min on 16 vCPUs (AMD EPYC).", "pydefect, finite-size charge corrections, 19 runs: 2 to 4 s each on 4 vCPUs (Intel Xeon), summing to 53 s.", "Its runs, timed or not, include those on the perfect crystal, and any on an element, but not those behind its hull of competing phases."]}}